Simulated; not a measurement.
{"formula": "Cs2AgBiBr6", "space_group": "Fm-3m", "property": "an insulator's quasiparticle gap, as photoemission measures it", "method": {"name": "G₀W₀, starting from the crystal as relaxed in r²SCAN+rVV10", "program": "dft", "settings": {"start": "PBE"}, "as_run": ["G₀W₀ from PBE, by the DFT code, on the structure that r²SCAN+rVV10 relaxed in the DFT code, with the screening's full dependence on frequency and without spin–orbit coupling or phonons."], "by_quantity": ["band gap, least direct gap: G₀W₀ from PBE"], "in_general": "One step of many-body perturbation theory corrects a starting functional's band edges for screened exchange and correlation. Excitons, phonons and spin–orbit coupling, which usually lower absorption edges, are left out. Started from r²SCAN it averaged 0.1 eV above 24 simple solids' measured gaps, and started from HSE06 0.3, scattering by 0.2. Those tests extrapolated the basis, where this calculation takes the DFT code's correction for it, and their errors needn't hold where compact d or f levels form a band edge. The DFT code calculates the quasiparticle levels. Our own scripts extrapolate them in k-points, apply the DFT code's correction for the incomplete basis, interpolate the corrections onto the crystal's denser bands, and for heavy atoms may estimate spin–orbit coupling from its effect in r²SCAN.", "caveats": ["One step of GW depends on its start. From PBE it usually leaves gaps too narrow, most with shallow filled d levels, or where it more than doubles PBE's gap."]}, "notes": ["G₀W₀ from PBE, by the DFT code, on the structure that r²SCAN+rVV10 relaxed in the DFT code, with the screening's full dependence on frequency and without spin–orbit coupling or phonons."], "caution": "Some of these results are doubtful; see the notes after them.", "structure": {"cell": {"a": 11.236}, "sites": [["Cs", "8c", 0.25, 0.25, 0.25], ["Ag", "4a", 0, 0, 0], ["Bi", "4b", 0.5, 0.5, 0.5], ["Br", "24e", 0.2472, 0, 0]], "relaxed_in": "r²SCAN+rVV10", "starting_structure": "a calculated one from the Materials Project"}, "values": {"band_gap_by_G₀W₀_from_PBE_in_eV": 2.63, "least_direct_gap_by_G₀W₀_from_PBE_in_eV": 3.69, "excess_of_the_least_direct_gap_over_the_band_gap_by_G₀W₀_from_PBE_in_eV": 1.07}, "notes_on_the_results": {"notes": ["Band gap by G₀W₀: 2.63 eV, indirect, from X to L. The least direct gap is 3.69 eV, at a point near k = (0.73, 0.52, 0.26). Here k is in the reciprocal axes of the conventional cell.", "In PBE, G₀W₀'s two edge states lie 1.21 eV apart. The quasiparticles' weights Z are 0.76 at the top and 0.78 at the bottom.", "Convergence: 16 k-points, with the screening and the empty bands cut off at 100 eV, give an unconverged 2.16 eV between the final edge states. Extrapolating the mesh, from 8 and 16 points, changes that by +0.07 eV. The DFT code's own correction for the incomplete basis, taken from two further runs on that finer mesh, one without it and one with it and with the program's own choice of bands and screening cutoff, changes those states' separation by +0.40 eV. An edge lies between the mesh's points, where the correction is interpolated. The numerical error is about ±0.26 eV, mostly from the basis. That error's share from the basis isn't measured for this crystal, but is taken as 40% of the correction, and at least 0.25 eV.", "The compact d levels of Ag converge very slowly with the basis in GW, so where they form a band edge, the gap rests on the DFT code's correction for that basis, and may be off by a few tenths of an eV. Spin–orbit coupling narrows r²SCAN's gap by 0.28 eV."], "on_the_method": {"caveats": ["The compact d levels of Ag converge very slowly with the basis in GW, so where they form a band edge, the gap rests on the DFT code's correction for that basis, and may be off by a few tenths of an eV.", "An edge lies between the mesh's points, where the correction is interpolated. The numerical error is about ±0.26 eV, mostly from the basis. That error's share from the basis isn't measured for this crystal, but is taken as 40% of the correction, and at least 0.25 eV."], "uncertainty_of_the_calculation": {"band gap": "0.26 eV"}}}, "run_times": {"this_calculation": ["G₀W₀@PBE quasiparticle energies with their ground state, 2 runs (10 atoms, 852 bands, 100 eV screening cutoff): 74 s (2×2×2 k-mesh) and 91 s (16 k-points) on 4 vCPUs (AMD EPYC).", "G₀W₀@PBE quasiparticle energies without the basis correction, with their ground state (10 atoms, 16 k-points, 852 bands, 100 eV screening cutoff): 60 s on 4 vCPUs (Intel Xeon).", "G₀W₀@PBE quasiparticle energies with the basis correction, with their ground state (10 atoms, 16 k-points, 459 bands, 101 eV screening cutoff): 98 s on 4 vCPUs (Intel Xeon).", "r²SCAN+rVV10 single point with band energies (10 atoms, 3×3×3 k-mesh, bands at 1 k-point): 25 s on 4 vCPUs (Intel Xeon).", "r²SCAN single point, 2 runs (10 atoms): 5 s (3×3×3 k-mesh) and 10 s (5×5×5 k-mesh) on 4 vCPUs (Intel Xeon).", "r²SCAN single point with band energies, 6 runs (10 atoms, 3×3×3 k-mesh): from 11 s (bands at 11 k-points) to 17 s (bands at 22 k-points) on 4 vCPUs (Intel Xeon), summing to 78 s.", "r²SCAN+SOC single point with band energies (10 atoms, 3×3×3 k-mesh, with a search for the band edges over many further k-points): 1.9 min on 16 vCPUs (Intel Xeon).", "Together these used 61 vCPU-minutes."]}}